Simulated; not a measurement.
{"formula": "Na2LiTlCl6", "space_group": "R3", "property": "refractive index and optical absorption", "method": {"name": "r²SCAN+rVV10 by independent particles, moved to HSE06's gap, without excitons, local fields, phonons or spin–orbit coupling", "program": "dft", "known_error": "In our tests on 54 crystals with direct gaps over 1.2 eV, it missed the refractive index measured below the gap by 3% on average, while Abbe numbers were about a quarter too high, and absorption near the edge was often only half the measured."}, "notes": ["If p, d or f levels of Tl form a band edge, spin–orbit coupling mixes them, which can brighten a weak or forbidden transition, though not one that parity forbids, and can shrink the spread between polarisations.", "The onsets share the error of HSE06's gap. In our tests on 150 semiconductors to which it gave 1 to 4 eV, HSE06 missed the measured gap by 0.3 eV on average, and was up to about 1 eV too narrow in ionic ones.", "The remaining notes are on the crystal's structure and ground state.", "The gap of a halide in r²SCAN+rVV10 is typically 25 to 35% too narrow, by our tests."], "values": {"refractive_index_at_long_wavelengths": 1.76, "electronic_permittivity": 3.09, "refractive_index_at_589_nm": 1.81, "refractive_index_at_589_nm_by_polarisation": {"across c": 1.82, "along c": 1.78}, "birefringence_at_long_wavelengths": 0.027, "birefringence_at_589_nm": 0.033, "abbe_number": 21, "onset_of_direct_absorption_at_1_per_μm_eV": 3.88, "onset_above_band_gap_eV": 0.05, "onset_of_direct_absorption_at_10_per_μm_eV": 4.03, "direct_absorption_at_589_nm_per_μm": 0, "efficiency_of_an_ideal_solar_cell_0.5_μm_thick_by_direct_absorption_percent": 0.1}, "structure": {"cell": {"a": 6.607, "c": 19.623}, "sites": [["Na", "3a", 0, 0, 0], ["Na", "3a", 0, 0, 0.4966], ["Li", "3a", 0, 0, 0.6737], ["Tl", "3a", 0, 0, 0.319], ["Cl", "9b", 0.0081, 0.6455, 0.069], ["Cl", "9b", 0.0115, 0.341, 0.2522]], "relaxed_in": "r²SCAN+rVV10", "starting_structure": "a calculated one from the Alexandria database"}, "ground_state": {"method": "r²SCAN+rVV10", "program": "dft", "energy_above_hull_meV_per_atom": 9, "magnetic_order": "none"}, "notes_on_the_results": {"notes": ["Every transition is moved up by 0.78 eV, which makes the least direct gap 3.87 eV, as in HSE06. The band gap in HSE06 is 3.83 eV, and without phonons nothing is absorbed between the two.", "The transition across r²SCAN+rVV10's least direct gap, at Γ, is weak: its Kane energy 2|p|²/m is 0.06 eV, as a mean over polarisations (0.10 across c and 0.00 along c). That is summed over the 2 transitions within about 0.03 eV of the lowest. The first transition at that point whose mean Kane energy is 1 eV or more lies 0.06 eV higher.", "Some polarisation reaches 1 per μm at 3.87 eV, and at 4.00 eV all of them do, a spread of 0.13 eV. By axis, it is first reached at 3.87 eV across c and 4.00 eV along c.", "Up to 11 eV, the mean ε₂, smoothed by 0.1 eV, has peaks of 1.9 at 4.2 eV, 1.8 at 4.8 eV, 5.2 at 6.1 eV and 5.0 at 9.0 eV."]}, "run_times": {"this_property": ["HSE06 single point with band energies (10 atoms, 25 k-points, bands at 7 k-points): 29 s on 16 vCPUs (Intel Xeon).", "r²SCAN+rVV10 single point with independent-particle optics (10 atoms, 81 k-points, 84 bands, k·p interpolation between the k-points): 26 s on 4 vCPUs (AMD EPYC).", "r²SCAN+rVV10 single point with independent-particle optics (10 atoms, 81 k-points, 1 k-point for the optics, 21 empty bands): 26 s on 4 vCPUs (AMD EPYC).", "Together these used 11 vCPU-minutes."]}}